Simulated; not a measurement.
{"formula": "PmSmHo2N4", "space_group": "P2/m", "property": "band gap", "method": {"name": "HSE06, without phonons or spin–orbit coupling", "program": "our DFT code", "known_error": "In our tests on six semiconductors with 4f electrons in the core, HSE06's gap was narrower than the measured one, mostly an edge of absorption, by 0.35 eV on average and by up to 0.6."}, "notes": ["Real 4f levels can lie within the gap, and absorb light below it.", "Coordinates of k are in the reciprocal axes of the conventional cell.", "The remaining notes are on the crystal's structure and ground state.", "Pm, Sm and Ho are calculated as trivalent, with their 4f electrons held in the core, so those moments and levels are left out. Their PAW files are pslibrary's, regenerated with an added f projector that was set by agreement with VASP.", "Sm's empty 4f level may really lie below the conduction band, and narrow the gap."], "values": {"band_gap_eV": 0.71, "gap_type": "direct", "valence_top_at": "Γ", "conduction_bottom_at": "Γ", "least_direct_gap_eV": 0.71}, "structure": {"cell": {"a": 6.08, "b": 3.51, "c": 6.086, "beta": 109.45}, "sites": [["Pm", "1a", 0, 0, 0], ["Sm", "1e", 0.5, 0.5, 0], ["Ho", "1f", 0, 0.5, 0.5], ["Ho", "1g", 0.5, 0, 0.5], ["N", "2m", 0.2478, 0, 0.7406], ["N", "2n", 0.2543, 0.5, 0.2602]], "relaxed_in": "r²SCAN", "starting_structure": "a calculated one from the Alexandria database"}, "ground_state": {"method": "r²SCAN", "program": "our DFT code", "energy_above_hull_meV_per_atom": 19, "band_gap_eV": 0.24, "magnetic_order_without_4f_moments": "none"}, "notes_on_the_results": {"notes": ["The conduction bands are as low at the zone-boundary point k = (0.5, 0.5, −0.5), to within 0.01 eV."]}, "run_times": {"this_property": ["Our DFT code, HSE06 single point with band energies, 2 runs (8 atoms, 128 k-points): 2.3 min (bands at 1 k-point) and 2.8 min (bands at 5 k-points) on 16 vCPUs."]}}